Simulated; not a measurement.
{"material": "amorphous SiO₂/largely crystalline HfO₂ with an oxide layer of 75% Sr and 25% Mg", "family": "dipole layers between amorphous silica and largely crystalline hafnia", "design": {"dopant": "Mg", "codopant": "Sr", "share": 75}, "added_cations_1e14_per_cm2": {"Mg": 1.81, "Sr": 5.44}, "method": "Learned potentials made this structure. NEP89 quenched the two films, and PET-MAD relaxed them, and then, with every mass set to 25 u, melted the middle of the stack at 5000 K, held it at 3200 K for 4.5 ps, cooled it to 1400 K in 9 ps and then to 100 K, and relaxed it. r²SCAN at 500 eV (PAW, Γ point, dipole correction) then relaxed it for up to 12 steps, towards 0.12 eV/Å. Atoms tagged 0 stayed where the potentials put them, and those tagged 2 moved as one body. The undoped stacks' and crystalline oxides' values were calculated beforehand in the DFT code, with the same PAW files. A threshold shift is the vacuum step of a blank, which is the same stack with a layer of HfO₂, less this stack's.", "check_against_measurements": "This method missed its check: for six elements, differences between mean shifts were 0.32 V off, where 0.25 was allowed and predicting no change gives 0.44. That supports a large change's direction, and not its size. The other quantities are unchecked. Measured with Sr alone, in other stacks: the most negative of five caps of unknown dose (Kirsch et al., Applied Physics Letters, 2008), whose shifts were 0.25 to 0.6 V in size (Sivasubramani et al., VLSI Symposium 2007).", "limits": "There is no silicon channel, gate metal or fixed charge, and the layer was put at the interface by hand. The potentials have no explicit long-range electrostatics. PET-MAD's energies favour large dipoles more than r²SCAN's do, so it probably exaggerates differences between layers. The slab's free faces can set its gap. The melt's height is fixed by an assumed volume for each oxide, which the added thickness mostly repeats.", "note": "This is one small glass. Its step scatters from glass to glass by 0.6 to 1.2 V, depending on the layer, so only the mean of many is a prediction. A state's shares are as the DFT code divides it among the atoms, and another division would give other shares.", "zero_of_the_shifts": "The blank only adds HfO₂ to HfO₂, which should shift nothing, yet its vacuum step lies 0.26 ± 0.05 V from that of the stack with no layer, for an unknown cause. So the zero of these shifts is unsure by about that much, and those from the blank were mostly more negative than the measured ones.", "threshold_shift_of_all_cells_V": {"mean": -1.016, "standard_error": 0.078, "cells": 127, "mean_from_the_stack_with_no_layer": -0.744}, "r2SCAN": {"vacuum_step_hafnia_less_silica_eV": -0.192, "slab_gap_eV": 3.802, "highest_filled_state_shares": {"O": 0.95, "Si": 0.0, "Hf": 0.05, "Sr": 0.0, "Mg": 0.0}, "lowest_empty_state_shares": {"O": 0.66, "Si": 0.19, "Hf": 0.02, "Sr": 0.1, "Mg": 0.02}, "threshold_shift_V": -2.194, "largest_force_left_eV_per_angstrom": 1.154, "dopants": {"Mg": {"effective_coordination_number": 4.04, "oxygen_bond_angstrom": 1.983, "share_of_its_oxygens_on_Si": 0.56, "share_of_its_oxygens_on_Hf": 0.56}, "Sr": {"effective_coordination_number": 5.1, "oxygen_bond_angstrom": 2.525, "share_of_its_oxygens_on_Si": 0.61, "share_of_its_oxygens_on_Hf": 0.61}}, "Si_O_Si_bridges": 41, "oxygens_on_one_Si": 14, "O_O_bonds": 0}, "structure_from_the_learned_potentials": {"cell_angstrom": [10.5, 10.5, 29.0], "elements": "O Si Si Si O O O Si O O O Si Si O Si O Si Si Si O Si O O Si O O O Si Si O O O O O Si O O Si O O Si O O O O Si O O Si O O O O Si O Si O O O Si Si O O Si O O O O O O O O Hf O O Hf O O O O Hf O O Hf Hf O Hf O O O Hf O Hf O O O O O Hf O Hf O O O Hf O O Hf O O Hf Hf O O Hf O O O O Hf Hf O O O O Hf O Hf O O Hf O O O Hf O O O Hf O Hf O O Hf Sr Mg O O O Sr Sr O O O Sr Mg Sr O Sr O", "tags": "1110001111100100011011100101100111000101100000110010101100000111001000012121221112122112221111122121211122121111212222112211112222121122222211211111111111111111", "positions_angstrom": [[5.445, 6.47, 14.302], [3.98, 6.286, 13.655], [6.485, 7.216, 9.25], [1.159, 3.825, 6.032], [6.919, 7.622, 6.048], [6.469, 1.469, 6.27], [0.068, 4.253, 10.028], [10.042, 2.879, 10.836], [9.024, 10.058, 13.116], [7.6, 2.547, 13.637], [3.373, 9.435, 11.114], [8.874, 3.632, 6.358], [10.361, 4.846, 8.533], [1.767, 1.597, 14.643], [3.841, 4.795, 5.836], [1.033, 4.197, 7.619], [7.846, 0.888, 6.947], [7.285, 0.309, 10.044], [4.534, 9.469, 9.982], [4.77, 3.497, 5.437], [7.374, 2.75, 12.08], [9.902, 1.653, 9.732], [2.12, 10.069, 13.229], [8.081, 8.376, 6.932], [1.217, 0.791, 8.269], [8.655, 3.559, 11.441], [1.856, 8.238, 7.45], [1.68, 10.475, 14.814], [0.208, 0.19, 9.403], [8.982, 2.022, 6.651], [10.392, 9.069, 8.902], [3.264, 7.644, 13.035], [5.307, 8.061, 10.049], [4.838, 9.914, 13.238], [2.26, 1.358, 7.166], [3.602, 4.779, 7.435], [3.718, 9.927, 8.66], [9.511, 9.508, 11.675], [2.317, 4.683, 5.244], [7.353, 1.43, 11.193], [4.412, 3.837, 11.583], [7.567, 8.204, 8.491], [1.594, 2.268, 6.018], [10.159, 4.002, 5.406], [4.715, 6.122, 5.514], [6.066, 3.047, 6.32], [0.702, 4.85, 16.037], [5.701, 0.062, 10.06], [0.318, 7.854, 7.925], [0.245, 6.421, 8.699], [0.338, 10.248, 10.987], [8.157, 9.908, 6.391], [4.085, 5.325, 12.284], [4.162, 3.597, 8.378], [0.472, 2.49, 12.056], [3.513, 9.265, 12.746], [7.372, 3.883, 5.796], [3.384, 2.216, 7.979], [7.768, 0.681, 8.532], [3.17, 9.232, 7.283], [5.41, 7.195, 6.524], [4.08, 3.961, 9.965], [7.21, 6.238, 10.219], [1.188, 5.794, 14.806], [5.585, 6.609, 8.039], [2.811, 0.039, 6.39], [3.61, 2.692, 12.3], [9.612, 7.793, 6.805], [8.996, 4.578, 7.68], [4.389, 8.449, 6.592], [5.712, 3.369, 7.892], [2.724, 9.658, 15.712], [4.242, 0.054, 23.328], [0.599, 5.202, 13.429], [5.714, 0.055, 21.943], [3.04, 0.267, 19.642], [2.949, 8.812, 23.7], [8.234, 7.054, 21.748], [6.922, 1.689, 20.098], [7.433, 0.414, 17.775], [0.361, 1.83, 18.388], [8.238, 3.554, 21.749], [5.654, 9.0, 15.741], [4.242, 3.555, 23.33], [6.826, 5.308, 22.234], [4.816, 10.378, 18.802], [9.622, 8.384, 14.269], [5.709, 7.056, 21.94], [0.143, 1.804, 23.751], [0.142, 8.806, 23.753], [4.306, 9.702, 16.928], [0.211, 9.953, 15.261], [3.051, 3.744, 19.698], [7.302, 5.267, 20.093], [9.771, 6.763, 18.606], [2.989, 0.056, 21.742], [5.39, 8.804, 23.756], [2.146, 8.877, 19.992], [9.494, 3.554, 23.331], [8.285, 9.049, 15.658], [1.576, 5.309, 22.228], [6.86, 3.335, 18.016], [1.587, 5.305, 20.064], [1.988, 6.6, 17.853], [1.579, 1.807, 22.227], [0.458, 7.058, 21.938], [3.995, 8.102, 18.023], [6.829, 1.805, 22.236], [4.194, 5.314, 19.447], [9.435, 1.779, 19.84], [6.87, 7.486, 15.704], [8.306, 0.089, 19.582], [5.714, 3.556, 21.943], [7.102, 6.893, 17.518], [1.578, 8.807, 22.226], [0.463, 0.056, 21.937], [0.141, 5.306, 23.753], [5.387, 5.306, 23.756], [0.707, 7.334, 15.017], [5.862, 1.658, 18.173], [9.492, 7.056, 23.33], [8.24, 0.049, 21.75], [9.731, 3.829, 18.542], [1.839, 3.467, 18.054], [4.912, 1.251, 16.405], [8.084, 3.42, 19.563], [2.987, 3.557, 21.746], [9.497, 0.053, 23.329], [8.2, 5.308, 23.704], [8.203, 1.807, 23.705], [7.949, 6.97, 19.309], [2.947, 5.311, 23.699], [9.907, 10.209, 18.432], [7.389, 8.777, 20.015], [6.828, 8.805, 22.233], [2.982, 7.065, 21.744], [0.462, 3.558, 21.938], [2.95, 1.808, 23.699], [4.239, 7.057, 23.328], [5.391, 1.805, 23.756], [0.578, 5.251, 18.15], [9.989, 1.815, 16.625], [8.2, 8.805, 23.706], [3.126, 7.001, 19.416], [6.55, 0.393, 14.414], [2.086, 1.625, 12.624], [9.959, 7.988, 12.121], [2.882, 5.642, 14.7], [1.766, 1.85, 20.165], [3.138, 2.995, 16.067], [7.197, 5.887, 12.426], [6.051, 3.689, 11.786], [2.044, 0.506, 17.944], [8.267, 9.645, 10.623], [1.005, 8.701, 17.485], [9.09, 0.085, 16.65], [10.011, 3.013, 14.515], [4.205, 2.238, 19.213], [1.146, 6.343, 11.464], [8.256, 6.893, 14.325]]}, "structure_after_r2SCAN": {"cell_angstrom": [10.5, 10.5, 29.0], "elements": "O Si Si Si O O O Si O O O Si Si O Si O Si Si Si O Si O O Si O O O Si Si O O O O O Si O O Si O O Si O O O O Si O O Si O O O O Si O Si O O O Si Si O O Si O O O O O O O O Hf O O Hf O O O O Hf O O Hf Hf O Hf O O O Hf O Hf O O O O O Hf O Hf O O O Hf O O Hf O O Hf Hf O O Hf O O O O Hf Hf O O O O Hf O Hf O O Hf O O O Hf O O O Hf O Hf O O Hf Sr Mg O O O Sr Sr O O O Sr Mg Sr O Sr O", "tags": "1110001111100100011011100101100111000101100000110010101100000111001000012121221112122112221111122121211122121111212222112211112222121122222211211111111111111111", "positions_angstrom": [[5.551, 6.383, 14.243], [4.073, 6.189, 13.63], [6.501, 7.198, 9.241], [1.159, 3.825, 6.032], [6.919, 7.622, 6.048], [6.469, 1.469, 6.27], [0.088, 4.244, 10.014], [10.088, 2.858, 10.822], [9.095, 10.035, 13.062], [7.663, 2.474, 13.617], [3.366, 9.348, 11.08], [8.874, 3.632, 6.358], [10.361, 4.846, 8.533], [1.855, 1.541, 14.58], [3.841, 4.795, 5.836], [1.033, 4.197, 7.619], [7.846, 0.888, 6.947], [7.312, 0.267, 10.034], [4.546, 9.437, 9.976], [4.77, 3.497, 5.437], [7.415, 2.696, 12.066], [9.898, 1.642, 9.718], [2.259, 9.979, 13.237], [8.081, 8.376, 6.932], [1.217, 0.791, 8.269], [8.701, 3.522, 11.438], [1.856, 8.238, 7.45], [1.805, 10.431, 14.803], [0.221, 0.191, 9.401], [8.982, 2.022, 6.651], [10.392, 9.069, 8.902], [3.349, 7.531, 12.993], [5.31, 8.021, 10.031], [5.016, 9.721, 13.082], [2.26, 1.358, 7.166], [3.602, 4.779, 7.435], [3.718, 9.927, 8.66], [9.587, 9.492, 11.63], [2.317, 4.683, 5.244], [7.386, 1.389, 11.166], [4.463, 3.756, 11.56], [7.567, 8.204, 8.491], [1.594, 2.268, 6.018], [10.159, 4.002, 5.406], [4.715, 6.122, 5.514], [6.066, 3.047, 6.32], [0.689, 4.88, 15.915], [5.734, 0.003, 10.041], [0.318, 7.854, 7.925], [0.245, 6.421, 8.699], [0.413, 10.255, 10.967], [8.157, 9.908, 6.391], [4.128, 5.212, 12.279], [4.162, 3.597, 8.378], [0.542, 2.453, 12.007], [3.61, 9.151, 12.703], [7.372, 3.883, 5.796], [3.384, 2.216, 7.979], [7.768, 0.681, 8.532], [3.17, 9.232, 7.283], [5.41, 7.195, 6.524], [4.093, 3.947, 9.957], [7.267, 6.274, 10.225], [1.289, 5.761, 14.695], [5.585, 6.609, 8.039], [2.811, 0.039, 6.39], [3.708, 2.556, 12.23], [9.612, 7.793, 6.805], [8.996, 4.578, 7.68], [4.389, 8.449, 6.592], [5.712, 3.369, 7.892], [2.862, 9.661, 15.74], [4.345, 0.094, 23.166], [0.751, 5.144, 13.307], [5.818, 0.096, 21.781], [2.911, 0.093, 19.514], [3.053, 8.852, 23.538], [8.338, 7.094, 21.587], [6.941, 1.802, 19.873], [7.396, 0.351, 17.583], [0.419, 1.924, 18.216], [8.341, 3.595, 21.588], [5.713, 8.888, 15.694], [4.346, 3.595, 23.169], [6.93, 5.348, 22.073], [4.72, 10.843, 18.715], [9.737, 8.363, 14.199], [5.813, 7.096, 21.779], [0.246, 1.845, 23.589], [0.246, 8.846, 23.592], [4.499, 9.822, 16.864], [0.325, 9.899, 15.198], [3.158, 3.812, 19.485], [7.416, 5.322, 19.926], [9.891, 6.866, 18.434], [3.092, 0.096, 21.58], [5.493, 8.844, 23.594], [1.985, 8.84, 19.926], [9.598, 3.595, 23.169], [8.359, 9.022, 15.551], [1.679, 5.35, 22.067], [7.262, 3.361, 17.687], [1.698, 5.35, 19.883], [2.196, 6.635, 17.688], [1.683, 1.847, 22.066], [0.562, 7.098, 21.776], [4.122, 8.44, 18.276], [6.933, 1.845, 22.074], [4.32, 5.438, 19.546], [9.501, 1.806, 19.661], [6.989, 7.432, 15.644], [8.291, 0.136, 19.408], [5.818, 3.596, 21.782], [7.193, 6.887, 17.449], [1.682, 8.848, 22.065], [0.567, 0.097, 21.776], [0.244, 5.347, 23.592], [5.491, 5.346, 23.595], [0.848, 7.314, 14.843], [5.984, 1.88, 17.904], [9.595, 7.096, 23.169], [8.344, 0.089, 21.588], [9.87, 3.946, 18.472], [1.822, 3.527, 17.898], [5.092, 1.214, 16.132], [8.212, 3.493, 19.401], [3.09, 3.598, 21.585], [9.6, 0.093, 23.168], [8.304, 5.348, 23.542], [8.306, 1.848, 23.544], [8.085, 7.034, 19.224], [3.05, 5.351, 23.538], [9.868, 10.164, 18.311], [7.416, 8.819, 19.871], [6.931, 8.846, 22.072], [3.086, 7.105, 21.583], [0.565, 3.598, 21.776], [3.054, 1.848, 23.538], [4.342, 7.097, 23.167], [5.494, 1.845, 23.595], [0.687, 5.339, 18.006], [9.997, 1.824, 16.497], [8.304, 8.845, 23.545], [3.226, 7.022, 19.363], [6.688, 0.272, 14.341], [2.141, 1.547, 12.568], [10.046, 7.973, 12.038], [2.981, 5.553, 14.688], [2.05, 1.9, 19.99], [3.303, 3.087, 15.954], [7.319, 5.782, 12.428], [6.103, 3.638, 11.749], [1.941, 0.557, 17.852], [8.341, 9.632, 10.583], [0.996, 8.678, 17.423], [9.111, 0.089, 16.561], [10.064, 3.038, 14.445], [4.406, 3.035, 18.189], [1.283, 6.35, 11.419], [8.392, 6.853, 14.253]]}, "run_times": ["melt and quench of 2 cells with the learned potential PET-MAD, 64 runs (160 atoms): 2,063 to 6,401 s each on 4 vCPUs (AMD EPYC, Intel Xeon).", "r²SCAN relaxation, 127 runs (160 atoms): 87 to 799 s each on 16 vCPUs (AMD EPYC, Intel Xeon).", "HSE06 single point, 4 runs (160 atoms): 402 to 529 s each on 16 vCPUs (AMD EPYC)."]}